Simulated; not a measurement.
{"formula": "RbCdBe2F8", "space_group": "C2/m", "property": "effective masses", "method": {"name": "r²SCAN without spin–orbit coupling or phonons, as the bare bands' conductivity masses, averaged over each edge's carriers at 300 K", "program": "The DFT code and BoltzTraP2 26.3.1"}, "notes": ["A carrier's mass is the harmonic mean over directions.", "The distance to the next band is the least at one k-point, among the states within 0.1 eV of the edge.", "A density-of-states mass is that of one band with both spins which would hold as many carriers.", "The moments are held in their order, which a real crystal may have lost at 300 K. Another order, even of nearly the same energy, can halve or double a heavy mass.", "Values are capped at 50 mₑ. A heavier mass is only rough, and the interpolation's noise can make it far too light.", "Coordinates of k are in the reciprocal axes of the conventional cell.", "The remaining notes are on the crystal's structure and ground state.", "Where the moments lie on non-metals, the gap in r²SCAN can be far narrower than a hybrid functional's.", "r²SCAN can choose the wrong magnetic order, or give one to a crystal that really has none."], "caution": "Some of these results are doubtful; see the notes after them.", "values": {"electron_mass_mₑ": 25, "electron_masses_by_direction_mₑ": {"at 7° from [101]": 9.4, "along [10−1]": "over 50", "along b": "over 50"}, "electron_density_of_states_mass_mₑ": 18, "effective_density_of_conduction_states_at_300_K_per_cm3": 1.9e+21, "conduction_bottom_at": "zone-boundary point k = (1, 0, −1)", "distance_to_the_next_conduction_band_of_its_spin_eV": "over 5", "distance_to_the_conduction_bottom_of_the_other_spin_eV": "over 5", "hole_mass_mₑ": 3.3, "hole_masses_by_direction_mₑ": {"along b": 1.3, "normal to the ab plane": 7.2, "along a": "over 50"}, "hole_density_of_states_mass_mₑ": 5.7, "effective_density_of_valence_states_at_300_K_per_cm3": 3.4e+20, "valence_top_at": "zone-boundary point k = (0, 0, 0.5)", "distance_to_the_next_valence_band_of_its_spin_eV": 0.04, "distance_to_the_valence_top_of_the_other_spin_eV": 0.01}, "structure": {"cell": {"a": 8.569, "b": 5.815, "c": 7.751, "beta": 126.47}, "sites": [["Rb", "2a", 0, 0, 0], ["Cd", "2c", 0, 0, 0.5], ["Be", "4i", 0.4607, 0, 0.6949], ["F", "4i", 0.2567, 0, 0.4824], ["F", "4i", 0.3885, 0, 0.8476], ["F", "8j", 0.0781, 0.2827, 0.7369]], "relaxed_in": "r²SCAN", "starting_structure": "a calculated one from the Alexandria database"}, "ground_state": {"method": "r²SCAN", "program": "dft", "energy_above_hull_meV_per_atom": 44, "magnetic_order": "ferromagnetic", "kind_of_order_is_decided_in_this_method": false}, "notes_on_the_results": {"notes": ["Electrons, whose edge lies at the zone-boundary point k = (1, 0, −1): 9.41 mₑ at 7° from [101], 130 along [10−1] and 270 along b, with a harmonic mean of 25.4. Their density-of-states mass, that of one band with both spins which would hold as many carriers as all their valleys do, is 17.9 mₑ. At the edge's own wavevector, the next band of its spin lies 6.53 eV higher. Among the states within 0.1 eV of the edge, that vertical distance falls to about 5.16 eV. The other spin's edge lies about 5.17 eV higher.", "Holes, whose edge lies at the zone-boundary point k = (0, 0, 0.5): 1.31 mₑ along b, 7.20 normal to the ab plane and 57 along a, with a harmonic mean of 3.27. Their density-of-states mass, that of one band with both spins which would hold as many carriers as all their valleys do, is 5.67 mₑ. At the edge's own wavevector, the next band of its spin lies 0.32 eV lower. Among the states within 0.1 eV of the edge, that vertical distance falls to about 0.04 eV. The other spin's edge lies about 0.01 eV lower.", "HSE06 puts the valence top at zone-boundary point k = (1, 0, −1), so the holes' masses may differ from these.", "The gap of these bands, 1.26 eV, is well under HSE06's, 2.85, so their edges may be other states than the real ones, or have other shapes.", "The remaining notes are on the crystal's structure and ground state.", "The magnetic order is undecided, since the lowest states are too close to rank with confidence."], "on_the_method": {"known_error": "We have no test on magnets or on bands as narrow as its electrons' and holes', whose masses depend strongly on the functional, and whose real carriers often hop as small polarons."}}, "run_times": {"this_property": ["r²SCAN single point with band energies, 6 runs (12 atoms, 288 k-points, spin-polarised): from 11 s (bands at 79 k-points) to 38 s (bands at 320 k-points) on 16 vCPUs, summing to 2.6 min.", "BoltzTraP2, band interpolation and Boltzmann transport (12 atoms, 8 bands, 451 irreducible k-points): 15 s on 4 vCPUs (Intel Xeon).", "Together these used 42 vCPU-minutes."]}}